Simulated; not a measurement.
{"formula": "KCeCr2O8", "space_group": "P-3m1", "property": "effective masses", "method": {"name": "r²SCAN+U without spin–orbit coupling or phonons, as the bare bands' conductivity masses, averaged over each edge's carriers at 300 K", "program": "The DFT code and BoltzTraP2 26.3.1"}, "notes": ["A carrier's mass is the harmonic mean over directions.", "The distance to the next band is the least at one k-point, among the states within 0.1 eV of the edge.", "A density-of-states mass is that of one band with both spins which would hold as many carriers.", "The moments are held in their order, which a real crystal may have lost at 300 K. Another order, even of nearly the same energy, can halve or double a heavy mass.", "Values are capped at 50 mₑ. A heavier mass is only rough, and the interpolation's noise can make it far too light.", "These masses can depend strongly on the U, and with the same U two codes differed by a quarter in one of our tests. Real carriers in such a crystal may hop as small polarons, which are left out.", "The remaining notes are on the crystal's structure and ground state.", "In our tests on UO₂, CeO₂ and CeF₃, the gap in r²SCAN+U was about 1 to 3 eV too narrow (against the measured gaps in Chen and Kaltsoyannis, J. Phys. Chem. C 126, 11426, 2022; Lukens et al., Chemical Science, 2023; and Itoh et al., Journal of Luminescence, 2009).", "r²SCAN+U can choose the wrong magnetic order, or give one to a crystal that really has none."], "caution": "Some of these results are doubtful; see the notes after them.", "structure": {"cell": {"a": 5.796, "c": 7.617}, "sites": [["K", "1a", 0, 0, 0], ["Ce", "1b", 0, 0, 0.5], ["Cr", "2d", "1/3", "2/3", 0.2241], ["O", "2d", "1/3", "2/3", 0.0152], ["O", "6i", 0.1778, 0.8222, 0.2966]], "relaxed_in": "r²SCAN+U (U = 1 eV on Ce and 1 eV on Cr)", "starting_structure": "a calculated one from the Alexandria database"}, "values": {"electron_mass_mₑ": 3.1, "electron_masses_by_direction_mₑ": {"in the ab plane": 2.2, "along c": 24}, "electron_density_of_states_mass_mₑ": 4.3, "effective_density_of_conduction_states_at_300_K_per_cm3": 2.3e+20, "conduction_bottom_at": "Γ", "distance_to_the_next_conduction_band_of_its_spin_eV": 0.0, "distance_to_the_conduction_bottom_of_the_other_spin_eV": 0.03, "hole_mass_mₑ": "over 50", "hole_masses_by_direction_mₑ": {"in the ab plane": "over 50", "along c": "over 50"}, "hole_density_of_states_mass_mₑ": 28, "effective_density_of_valence_states_at_300_K_per_cm3": 3.7e+21, "valence_top_at": "K", "distance_to_the_next_valence_band_of_its_spin_eV": 2.77, "distance_to_the_valence_top_of_the_other_spin_eV": 2.79}, "ground_state": {"method": "r²SCAN+U", "program": "dft", "energy_above_hull_meV_per_atom": 63, "magnetic_order": "ferromagnetic", "kind_of_order_is_decided_in_this_method": false}, "notes_on_the_results": {"notes": ["Two bands of one spin meet at the conduction bottom, to within 5 meV.", "The valence band comes within 0.02 eV of its top at Γ too.", "Holes, whose edge lies at K: 1900 mₑ in the ab plane and 7400 along c, with a harmonic mean of 2500. Their band comes within 0.02 eV of that edge at Γ, where the gap counts as direct. Their density-of-states mass, that of one band with both spins which would hold as many carriers as all their valleys do, is 28.0 mₑ. At the edge's own wavevector, the next band of its spin lies 3.05 eV lower. Among the states within 0.1 eV of the edge, that vertical distance falls to about 2.77 eV. The other spin's edge lies about 2.79 eV lower.", "The gap of these bands, 0.25 eV, is well under HSE06's, 1.93, so their edges may be other states than the real ones, or have other shapes.", "The conduction band may be cerium's 4f, which r²SCAN misplaces.", "The remaining notes are on the crystal's structure and ground state.", "The magnetic order is undecided, since the lowest states are too close to rank with confidence."], "on_the_method": {"known_error": "We have no test on magnets or on bands as narrow as its electrons' and holes', whose masses depend strongly on the functional and the U, and whose real carriers often hop as small polarons."}}, "run_times": {"this_property": ["r²SCAN+U single point with band energies, 5 runs (12 atoms, 192 k-points, spin-polarised): from 36 s (bands at 69 k-points) to 87 s (bands at 320 k-points) on 16 vCPUs (Intel Xeon), summing to 4.3 min.", "BoltzTraP2, band interpolation and Boltzmann transport (12 atoms, 9 bands, 452 irreducible k-points): 6 s on 4 vCPUs (AMD EPYC).", "Together these used 70 vCPU-minutes."]}}